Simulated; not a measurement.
{"formula": "Li2Ti2Pt2GaAl", "space_group": "P-4m2", "property": "effective masses", "method": {"name": "r²SCAN without spin–orbit coupling or phonons, as the bare bands' conductivity masses, averaged over each edge's carriers at 300 K", "program": "The DFT code and BoltzTraP2 26.3.1", "known_error": "In our tests against HSE06 with spin–orbit coupling, r²SCAN's mean masses were 8% off for the electrons of 12 semiconductors and 13% off for the holes of nine, which were mostly too light."}, "notes": ["A carrier's mass is the harmonic mean over directions.", "The distance to the next band is the least at one k-point, among the states within 0.1 eV of the edge.", "Spin–orbit coupling on its heavy atoms can change the masses markedly.", "The remaining notes are on the crystal's structure and ground state.", "In an intermetallic compound, boride, carbide or silicide of a transition metal, the gap in r²SCAN can be too wide as well as too narrow."], "values": {"electron_mass_mₑ": 0.91, "electron_masses_by_direction_mₑ": {"in the ab plane": 1.0, "along c": 0.76}, "electron_density_of_states_mass_mₑ": 1.0, "effective_density_of_conduction_states_at_300_K_per_cm3": 2.5e+19, "conduction_bottom_at": "M", "distance_to_the_next_conduction_band_eV": 0.06, "hole_mass_mₑ": 1.4, "hole_masses_by_direction_mₑ": {"in the ab plane": 1.2, "along c": 2.0}, "hole_density_of_states_mass_mₑ": 5.2, "effective_density_of_valence_states_at_300_K_per_cm3": 3e+20, "valence_top_at": "R", "distance_to_the_next_valence_band_eV": 0.01}, "structure": {"cell": {"a": 4.314, "c": 6.106}, "sites": [["Li", "2g", 0, 0.5, 0.246], ["Ti", "1a", 0, 0, 0], ["Ti", "1c", 0.5, 0.5, 0.5], ["Pt", "2g", 0, 0.5, 0.7458], ["Ga", "1b", 0.5, 0.5, 0], ["Al", "1d", 0, 0, 0.5]], "relaxed_in": "r²SCAN", "starting_structure": "a calculated one from the Open Quantum Materials Database"}, "ground_state": {"method": "r²SCAN", "program": "dft", "energy_above_hull_meV_per_atom": 0, "magnetic_order": "none"}, "run_times": {"this_property": ["r²SCAN single point with band energies, 3 runs (8 atoms, 72 k-points): from 10 s (bands at 42 k-points) to 44 s (bands at 257 k-points) on 4 vCPUs (Intel Xeon), summing to 70 s.", "r²SCAN single point with band energies, 3 runs (8 atoms, 72 k-points): from 14 s to 20 s (both of those: bands at 320 k-points) on 16 vCPUs (Intel Xeon), summing to 49 s.", "BoltzTraP2, band interpolation and Boltzmann transport (8 atoms, 8 bands, 592 irreducible k-points): 31 s on 4 vCPUs (Intel Xeon).", "Together these used 20 vCPU-minutes."]}}